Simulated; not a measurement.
{"fragment": "CH3NC(CH2)NCH2", "formula": "C4H7N2", "face": "η₂-CuAl(001)", "about": "Part of a network of reactions for the thermal atomic layer deposition of CuAl on itself. The slab was cut from the crystal at rev-vdW-DF2's lattice (a = 12.064, b = 4.085, c = 6.914 Å), and is 11.3 Å thick, with its lowest 70% of atoms held and Al and Cu outermost. That cell is monoclinic, with β = 124.9°. In rev-vdW-DF2 it had the lowest surface energy of 43 endings of 6 low-index faces that aren't polar, each in its smallest cell, at chemical potentials midway between those of the film's equilibria with its two neighbouring solids. In rev-vdW-DF2's tests of this slab with Cl, CO and an adatom, a finer k-mesh than the energies' moved an energy of adsorption by up to 0.02 eV (1.6%), a wider cell (where the site was the same) by 0.01 eV (1.1%), and more held layers by 0.05 eV (3.6%), where the percentages are of those energies' mean size. The film is taken to be this form of the crystal, though it may grow in another, or be amorphous.", "method": "Plane-wave PAW DFT. rev-vdW-DF2 made the structures and vibrations, from starts that learned potentials proposed, and r²SCAN+rVV10, optB88-vdW and RPBE are single points on those structures. optB88-vdW is close kin to rev-vdW-DF2, so their agreement shows little, and RPBE has no dispersion, so it binds large fragments too weakly. A star marks what is adsorbed. Each fragment is alone in its cell on a clean face, where a film that grows is crowded and rough. Energies are electronic, with no zero-point energy unless they say so. The slab is Al60Cu55, with its lowest 80 atoms held, in a cell of 1.23 nm² by 27.5 Å, with a dipole correction. Its k-mesh is 2×2 shifted for structures and 3×3 shifted for energies, which are extrapolated from a Gaussian smearing of 0.2 eV. Each energy had a search for lower electronic states. rev-vdW-DF2's also tested for a magnet, and the other methods have spin only where it found one. Free molecules and solids were relaxed in rev-vdW-DF2 too, in cells and meshes of their own, and each method has one cutoff for them and the slab. Atoms count as bonded within 1.22 times the sum of their covalent radii plus 0.1 Å, and hollows of different stacking aren't told apart. Wavenumbers are with the slab held still, so by the reduced mass the stretch of a bond to one of its atoms is too low, by up to about half where that atom is much the lighter.", "search": "The learned potential PET-MAD relaxed 112 starts, which were made by docking it at random sites. It then tried 96 changes to the lowest. Another learned potential relaxed 144 more starts. DFT relaxed 5 of the proposed structures.", "known_errors": ["Against 9 binding energies of H, O and small molecules on Ru, Rh and Ir, derived from measurements, the mean absolute error was 0.33 eV (29% of the mean size) in rev-vdW-DF2, 0.49 (43%) in r²SCAN+rVV10, 0.33 (29%) in optB88-vdW and 0.29 (25%) in RPBE. In rev-vdW-DF2, all of them were too strong. RPBE's error is mostly that of NH₃ and two alkanes, which it binds too weakly or not at all. In rev-vdW-DF2, 7 differences between them of over 0.2 eV (0.61 on average) were 25% off, and 100% had the right sign. So rev-vdW-DF2 missed our pass mark (0.2 eV and 25%, with differences under 50% off and 85% right in sign). Trends between faces are barely tested. No measured case had a halogen, a precursor or a large ligand, or was on Mo or a compound.", "A random 75 early fragments were searched again, about three times as hard and from another seed. In rev-vdW-DF2 that found a state over 0.1 eV lower (3% of a mean formation energy) in 6 of them, by at most 0.8 eV. The larger ones among them had had about 50 to 65 starts on PET-MAD, where later ones have 112."], "first_starts_that_became_something_else_on_PET-MAD": {"cyclo[C(NCH3)CH2N(CH2)]*": 3}, "formation_energy_eV": {"reaction": "4 CH4(g) + 2 NH3(g) → CH3NC(CH2)NCH2* + 7.5 H2(g)", "rev-vdW-DF2": 3.47, "r²SCAN+rVV10": 4.14, "optB88-vdW": 3.23, "RPBE": 5.55, "range": "2.32 eV, 57% of their mean size (0.91 eV without RPBE)", "signs": "agree"}, "in_rev-vdW-DF2": {"bonded": "C to 1 Al; N to 1 Al (×2); C to 1 Cu", "bonds_to_the_slab_Å": {"C1–Al(s)": [2.05], "N4–Al(s)": [2.0], "C6–Cu(s)": [2.16], "N9–Al(s)": [1.86]}, "own_bonds_Å": {"C1–N4": 1.47, "N4–C5": 1.34, "C5–C6": 1.44, "C5–N9": 1.39, "N9–C10": 1.45}, "bader_charge_e": -2.01, "bader_charges_e": {"C1": -0.29, "N4": -1.34, "C5": 0.85, "C6": -0.2, "N9": -1.39, "C10": 0.35}, "work_function_eV": {"clean": 4.09, "with_it": 4.07}, "d_band_centre_of_the_bonded_atoms_when_clean_eV": -3.45, "largest_move_of_a_slab_atom_Å": 0.6, "poses_and_their_eV_above_it_on_the_structures_mesh": [["C to 1 Al; N to 1 Al (×2); C to 1 Cu", 0.0], ["C to 1 Cu; N to 1 Al (×2); C to 1 Al", 0.03], ["C to 1 Al (×2); N to 1 Al; N to 1 Al and 1 Cu", 0.07], ["C to 1 Cu; N to 1 Al (×2); C to 1 Al", 0.11], ["C to 1 Al and 1 Cu; N to 1 Al (×2); C to 1 Al", 0.27]], "structure_Å": "C1 0.00 0.00 1.92; H2 1.00 0.45 1.91; H3 -0.10 -0.57 2.85; N4 -1.01 1.06 1.84; C5 -2.27 0.63 2.03; C6 -2.63 -0.76 2.16; H7 -3.62 -0.91 2.61; H8 -1.89 -1.46 2.55; N9 -3.35 1.49 1.84; C10 -3.32 2.79 2.49; H11 -2.51 3.47 2.15; H12 -3.22 2.67 3.59; H13 -4.28 3.30 2.30; Al(s) -0.28 -1.12 0.22; Al(s) -0.69 2.28 0.29; Cu(s) -2.88 -1.35 0.10; Al(s) -4.00 1.00 0.17"}, "run_times": ["a search for a fragment's poses with the learned potential PET-MAD (128 atoms): 1,140 s on 16 vCPUs (AMD EPYC).", "relaxations with a learned potential, and not DFT (128 atoms): 23 s on one shared H100.", "rev-vdW-DF2 relaxation of a slab, 6 runs (115 to 128 atoms): 89 to 138 s each on 16 vCPUs (AMD EPYC, Intel Xeon).", "rev-vdW-DF2 single point on a slab, with a search for lower electronic states, 4 runs (115 to 128 atoms): 61 to 696 s each on 16 vCPUs (AMD EPYC, Intel Xeon).", "r²SCAN+rVV10 single point on a slab, with a search for lower electronic states, 2 runs (115 to 128 atoms): 171 to 715 s each on 16 vCPUs (AMD EPYC, Intel Xeon).", "optB88-vdW single point on a slab, with a search for lower electronic states, 2 runs (115 to 128 atoms): 65 to 266 s each on 16 vCPUs (AMD EPYC, Intel Xeon).", "RPBE single point on a slab, with a search for lower electronic states, 2 runs (115 to 128 atoms): 43 to 185 s each on 16 vCPUs (AMD EPYC, Intel Xeon).", "rev-vdW-DF2 force constants of an adsorbate by finite differences in the DFT code, 3 runs (128 atoms): 507 to 843 s each on 16 vCPUs (AMD EPYC)."]}